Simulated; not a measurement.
{"material": "CuPd(110) on ReB₂(11−20) (rhenium diboride structure)", "family": "metal films on borides", "design": {"metal": "CuPd(110)", "substrate": "ReB2(11-20)"}, "interface": "CuPd(110) on ReB₂(11−20) (rhenium diboride structure)", "metal_structure": "caesium chloride", "model": "A clean film on a clean face, at 0 K. It is strained to a common cell with at least six of its atoms to a layer, and never to a smaller one or a multiple of that, even where the two lattices match, so it usually meets the face at many different sites. The work of adhesion is the work to part them, or twice the metal's surface energy if that is less. The contact angle follows from it by the Young–Dupré equation.", "method": "r²SCAN+rVV10 with PAW at 450 eV, in the DFT code. The learned potential PET-MAD searched for the face's reconstruction and the film's placing, and DFT relaxed the lowest that it found, with the ceramic's lower half held and the film's outer layers rigid. There is no dipole correction. Each material's crystal and surface energy, and an insulator's band edges, were calculated once beforehand, and aren't among this design's timed runs.", "check_against_measurements": {"summary": "The work of adhesion was compared with published wetting, mostly read at second hand (Samsonov 1973, Passerone 2006 and 2007, and others). Nearly all is of liquid drops, whose works were divided by 0.78, the median ratio of the liquids' measured tensions to the calculated surface energies. On 18 pairs, changes were 1.21 J/m² off, against 1.36 for predicting none. All 18 were calculated to wet fully, though 13 were measured at over 90°, perhaps on oxidised faces. Each value is then twice the metal's surface energy, whatever the substrate. With one disputed pair, Cu on TiB₂, the method is no better than predicting no change. The height is unchecked. Those pairs are all on TiB₂, ZrB₂ and HfB₂, so the other borides are unchecked, as are films of Sb, Bi and compounds.", "properties": {"work of adhesion": {"bar": "missed, with an error in a change of 1.21 J/m² where at most 0.45 was allowed, and 55% of signs right where 80% were needed", "least_change_taken_as_resolved": "1.3 J/m²"}}}, "warnings": ["The film is perfectly ordered, and none of its elements is let gather at a face. Its contact angle is only formal."], "work_of_adhesion_J_per_m2": 3.9, "work_to_part_J_per_m2": 4.48, "work_to_part_before_sides_relax_J_per_m2": 4.98, "work_to_part_by_PET_MAD_J_per_m2": 3.68, "given_back_as_sides_relax_J_per_m2": {"film": 0.36, "ceramic": 0.14}, "contact_angle_degrees": 0, "metal_surface_energy_J_per_m2": 1.95, "ceramic_surface_energy_mean_of_both_faces_J_per_m2": 4.25, "first_layer_above_highest_ceramic_atom_angstrom": 1.82, "first_layer_to_nearest_ceramic_atom": {"Cu–Re": {"least_angstrom": 2.4, "mean_angstrom": 2.52, "film_atoms": 3, "film_atoms_near_the_least": 3, "near_means_within_angstrom": 0.35}, "Cu–B": {"least_angstrom": 2.3, "mean_angstrom": 2.52, "film_atoms": 3, "film_atoms_near_the_least": 2, "near_means_within_angstrom": 0.35}, "Pd–Re": {"least_angstrom": 2.83, "mean_angstrom": 2.86, "film_atoms": 3, "film_atoms_near_the_least": 3, "near_means_within_angstrom": 0.35}, "Pd–B": {"least_angstrom": 2.11, "mean_angstrom": 2.12, "film_atoms": 3, "film_atoms_near_the_least": 3, "near_means_within_angstrom": 0.35}}, "in_the_top_angstrom_of_a_cell_of_the_bare_face": "4 B and 2 Re", "area_angstrom2": 37.4, "film_principal_strains": [0.0264, -0.0232], "angle_as_laid_between_film_shortest_in_plane_bond_and_face_shortest_repeat_degrees": 0.0, "k_mesh": [5, 4, 1], "crystals": ["ReB₂ is indexed in P63/mmc, with a = 2.897 Å, c = 7.457 Å, as DFT relaxed it. It started from the Crystallography Open Database's entry 2310090, which PET-MAD relaxed first.", "CuPd is indexed in Pm-3m, with a = 2.966 Å, as DFT relaxed it. It started from the Crystallography Open Database's entry 9008813, which PET-MAD relaxed first."], "structure_relaxed_by_PET_MAD": {"cell_angstrom": [[5.018, 0.0, 0.0], [0.0, 7.457, 0.0], [0.0, 0.0, 26.443]], "elements": ["Re", "B", "B", "Re", "B", "B", "Re", "B", "B", "Re", "B", "B", "Re", "Re", "B", "B", "B", "B", "Re", "Re", "B", "B", "B", "B", "Re", "Re", "B", "B", "B", "B", "Re", "B", "B", "Re", "B", "B", "Pd", "Pd", "Pd", "Cu", "Cu", "Cu", "Pd", "Pd", "Pd", "Cu", "Cu", "Cu", "Pd", "Pd", "Pd", "Cu", "Cu", "Cu", "Pd", "Pd", "Pd", "Cu", "Cu", "Cu"], "positions_angstrom": [[0.723, 1.864, 5.593], [0.785, 4.031, 5.5], [0.784, 7.153, 5.502], [4.294, 5.593, 5.593], [4.233, 3.425, 5.503], [4.232, 0.302, 5.501], [3.34, 1.864, 6.836], [3.321, 4.088, 6.856], [3.321, 7.097, 6.856], [1.677, 5.592, 6.836], [1.696, 3.369, 6.855], [1.696, 0.36, 6.855], [4.182, 5.593, 8.323], [0.836, 1.864, 8.323], [4.182, 3.37, 8.323], [0.836, 4.087, 8.323], [0.836, 7.098, 8.323], [4.182, 0.358, 8.323], [1.677, 5.593, 9.765], [3.341, 1.863, 9.752], [1.667, 3.371, 9.765], [3.343, 4.082, 9.763], [3.348, 7.1, 9.764], [1.667, 0.358, 9.774], [4.182, 5.583, 11.227], [0.835, 1.866, 11.233], [4.184, 3.364, 11.215], [0.829, 4.077, 11.227], [0.831, 7.117, 11.238], [4.191, 0.352, 11.224], [3.317, 1.852, 12.568], [3.302, 4.07, 12.611], [3.292, 7.106, 12.569], [1.704, 5.604, 12.564], [1.695, 3.389, 12.638], [1.657, 0.363, 12.707], [4.518, 4.612, 14.243], [5.984, 9.448, 14.13], [2.883, 7.138, 14.669], [5.372, 6.988, 14.463], [7.027, 4.4, 14.765], [3.564, 9.69, 14.947], [6.272, 5.9, 16.708], [2.83, 3.426, 16.902], [4.558, 8.258, 16.73], [3.783, 5.777, 16.645], [5.347, 3.36, 16.545], [7.029, 8.451, 16.694], [4.548, 4.635, 18.846], [6.221, 9.607, 18.846], [2.875, 7.121, 18.846], [5.384, 7.121, 18.846], [7.057, 4.635, 18.846], [3.712, 9.607, 18.846], [6.221, 5.878, 20.943], [2.875, 3.392, 20.943], [4.548, 8.364, 20.943], [3.712, 5.878, 20.943], [5.384, 3.392, 20.943], [7.057, 8.364, 20.943]]}, "structure_relaxed_by_DFT": {"cell_angstrom": [[5.018, 0.0, 0.0], [0.0, 7.457, 0.0], [0.0, 0.0, 26.443]], "elements": ["Re", "B", "B", "Re", "B", "B", "Re", "B", "B", "Re", "B", "B", "Re", "Re", "B", "B", "B", "B", "Re", "Re", "B", "B", "B", "B", "Re", "Re", "B", "B", "B", "B", "Re", "B", "B", "Re", "B", "B", "Pd", "Pd", "Pd", "Cu", "Cu", "Cu", "Pd", "Pd", "Pd", "Cu", "Cu", "Cu", "Pd", "Pd", "Pd", "Cu", "Cu", "Cu", "Pd", "Pd", "Pd", "Cu", "Cu", "Cu"], "positions_angstrom": [[0.723, 1.864, 5.593], [0.785, 4.031, 5.5], [0.784, 7.153, 5.502], [4.294, 5.593, 5.593], [4.233, 3.425, 5.503], [4.232, 0.302, 5.501], [3.34, 1.864, 6.836], [3.321, 4.088, 6.856], [3.321, 7.097, 6.856], [1.677, 5.592, 6.836], [1.696, 3.369, 6.855], [1.696, 0.36, 6.855], [4.182, 5.593, 8.323], [0.836, 1.864, 8.323], [4.182, 3.37, 8.323], [0.836, 4.087, 8.323], [0.836, 7.098, 8.323], [4.182, 0.358, 8.323], [1.671, 5.591, 9.76], [3.34, 1.864, 9.751], [1.668, 3.372, 9.767], [3.343, 4.082, 9.764], [3.343, 7.097, 9.762], [1.666, 0.357, 9.773], [4.193, 5.583, 11.224], [0.821, 1.868, 11.233], [4.186, 3.362, 11.216], [0.827, 4.09, 11.222], [0.819, 7.105, 11.229], [4.192, 0.357, 11.215], [3.298, 1.85, 12.554], [3.305, 4.071, 12.631], [3.275, 7.103, 12.535], [1.686, 5.608, 12.581], [1.685, 3.394, 12.64], [1.641, 0.363, 12.694], [4.533, 4.628, 14.264], [5.955, 9.481, 14.107], [2.942, 7.14, 14.617], [5.427, 7.005, 14.46], [7.046, 4.388, 14.733], [3.549, 9.704, 14.911], [6.269, 5.892, 16.648], [2.858, 3.448, 16.856], [4.598, 8.282, 16.655], [3.777, 5.818, 16.629], [5.372, 3.353, 16.515], [7.07, 8.448, 16.644], [4.552, 4.636, 18.772], [6.224, 9.608, 18.772], [2.879, 7.122, 18.772], [5.388, 7.122, 18.772], [7.061, 4.636, 18.772], [3.715, 9.608, 18.772], [6.224, 5.879, 20.869], [2.879, 3.394, 20.869], [4.552, 8.365, 20.869], [3.715, 5.879, 20.869], [5.388, 3.394, 20.869], [7.061, 8.365, 20.869]]}, "work_of_adhesion_is_capped": "The calculated work to part is larger than the metal's own work of cohesion, so the work of adhesion is the latter. The work to part is the interface's, and a margin of under about 0.1 J/m² doesn't settle which would break first.", "run_times": ["search of a film's placings with PET-MAD (60 atoms): 89 s on 16 vCPUs (AMD EPYC).", "r²SCAN+rVV10 relaxation of a slab, 5 runs (24 to 60 atoms): 40 to 196 s each on 16 vCPUs (AMD EPYC, Intel Xeon)."]}